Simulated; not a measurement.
{"formula": "TiCo2", "space_group": "Fd-3m", "property": "plasma frequency and Fermi velocity", "method": {"name": "r²SCAN", "program": "The DFT code and BoltzTraP2 26.3.1", "known_error": "In our tests on 28 metals, its plasma frequencies missed the measured ones by 13% in the median and were mostly too high, most of all in the magnets Fe and FeSn, at 1.7 and 2.6 times the measured."}, "notes": ["BoltzTraP2 interpolated the bands from 104 irreducible k-points. The sums over the Fermi surface are at 300 K, without spin–orbit coupling. The plasma frequency is Drude's, unscreened. All electrons are taken to have one mean free path λ, which isn't calculated. Correlations that make electrons heavier are left out.", "These are the figures of the magnetic order that is given, and can change much with that order.", "The remaining notes are on the crystal's structure and ground state.", "r²SCAN puts the magnetic metals Cr, Fe and Co too low in energy beside many of their compounds, so one that has been made can seem unstable, most of all where that element is among its competing phases.", "r²SCAN can give a metal moments that are too large, or that the real one lacks, and can choose the wrong order."], "structure": {"origin_choice": 2, "cell": {"a": 6.687}, "sites": [["Ti", "8a", 0.125, 0.125, 0.125], ["Co", "16d", 0.5, 0.5, 0.5]], "relaxed_in": "r²SCAN", "starting_structure": "a measured one from the Crystallography Open Database"}, "values": {"plasma_frequency_eV": 3.2, "rms_fermi_velocity_1e5_m_per_s": 2.66, "resistivity_times_mean_free_path_1e-16_ohm_m2": 14.4, "spin_polarisation_of_current_percent": 50}, "ground_state": {"method": "r²SCAN", "program": "dft", "energy_above_hull_meV_per_atom": 48, "magnetic_order": "ferrimagnetic"}, "notes_on_the_results": {"notes": ["The mean plasma frequency is 2.77 eV for the majority spin and 1.60 eV for the minority spin, which add in squares. In these sums the two spins have 0.30 and 0.39 states per eV and atom, with root-mean-square velocities of 3.49 and 1.77 × 10⁵ m/s. With one relaxation time, the current's spin polarisation is 50%, in favour of the majority spin."]}, "run_times": {"this_property": ["r²SCAN single point with band energies, 2 runs (6 atoms, 11×11×11 k-mesh, spin-polarised): 29 s (bands at 45 k-points) and 82 s (bands at 104 k-points) on 4 vCPUs.", "r²SCAN single point with band energies (6 atoms, 11×11×11 k-mesh, bands at 320 k-points, spin-polarised): 15 s on 16 vCPUs (AMD EPYC).", "BoltzTraP2, band interpolation and Boltzmann transport, 2 runs (6 atoms, 13 bands): 7 s (45 irreducible k-points) and 8 s (104 irreducible k-points) on 4 vCPUs (AMD EPYC).", "Together these used 12 vCPU-minutes."]}}